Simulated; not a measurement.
{"formula": "Ti2CoRh", "space_group": "P4/mmm", "property": "relaxed structure and formation energy", "method": {"name": "r²SCAN", "program": "dft", "known_error": "On magnetic metals in our tests, it missed measured formation enthalpies by 0.08 eV per atom and volumes by 2% on average. Its competing phases and elements may have used any of our builds. Put on one zero, their energies agreed within 0.13 meV per atom in nine of ten, but about one magnetic run in fifty ended in another state."}, "notes": ["A learned potential took the relaxation's first steps, and DFT finished it. No distortion of lower symmetry was looked for, except any that an order of spins or orbitals brings, so the crystal may be unstable against one.", "The hull is built from a list of measured and predicted phases of these elements, in the same method. Most of those were relaxed by a learned potential and then loosely by DFT, which in a few left the potential's cell as it was.", "In our tests the cohesive energies of 22 transition metals missed by 0.4 eV per atom on average, and a compound carries its elements' errors in proportion.", "The states at the Fermi level are averaged over about 0.1 eV.", "The formation energy is relative to ω-Ti (lower in r²SCAN than its usual form), ferromagnetic fcc Co (lower in r²SCAN than its usual form) and fcc Rh.", "r²SCAN puts the magnetic metals Cr, Fe and Co too low in energy beside many of their compounds, so one that has been made can seem unstable, most of all where that element is among its competing phases. In our tests, the formation energies of CoSb, Co₂P, Zr₂Co, HfCo₂, FeGe, FeSi and Cr₃Si lay about 0.1 to 0.2 eV per atom above measured ones, but those of Pt's alloys with Cr or Fe (CrPt₃, FePt, FePt₃ and Fe₃Pt) lay about as far below.", "r²SCAN can give a metal moments that are too large, or that the real one lacks, and can choose the wrong order."], "caution": "Some of these results are doubtful; see the notes after them.", "values": {"formation_energy_eV_per_atom": -0.616, "energy_above_hull_meV_per_atom": 0, "cohesive_energy_eV_per_atom": 5.5, "band_gap_eV": 0.0, "states_at_fermi_level_per_eV_per_atom": 0.64, "unenhanced_sommerfeld_coefficient_mJ_per_K2_per_mol_of_atoms": 1.51, "density_g_per_cm3": 7.61, "volume_Å3_per_atom": 14.05, "magnetic_order": "antiferromagnetic", "kind_of_order_is_decided_in_this_method": true, "net_moment_μB_per_formula_unit": 0.0, "dimensions_of_bonding": 3, "is_polar": false, "nearest_neighbours_Å": {"Ti–Co": 2.59, "Ti–Rh": 2.68}, "neighbours": {"Ti": "4 Co at 2.59 Å, 4 Rh at 2.68 Å and 6 Ti (1 at 2.97, 4 at 3.00 and 1 at 3.27 Å)", "Co": "8 Ti at 2.59 Å and 4 Co at 3.00 Å", "Rh": "8 Ti at 2.68 Å and 4 Rh at 3.00 Å"}, "shortest_distances_of_other_pairs_Å": {"Co–Rh": 3.12}, "lowest_mixture_of_other_formulas": [{"formula": "TiCo", "space_group": "Pm-3m", "share_of_atoms": 0.5, "formation_energy_eV_per_atom": -0.408, "structure_is_from": "the Materials Project"}, {"formula": "TiRh", "space_group": "Cmcm", "share_of_atoms": 0.5, "formation_energy_eV_per_atom": -0.814, "structure_is_by_analogy": true}], "energy_above_that_mixture_meV_per_atom": -5}, "structure": {"cell": {"a": 3.001, "c": 6.24}, "sites": [["Ti", "2g", 0, 0, 0.2383], ["Co", "1c", 0.5, 0.5, 0], ["Rh", "1d", 0.5, 0.5, 0.5]], "relaxed_in": "r²SCAN", "before_relaxation": {"source": "a calculated one from the Alexandria database", "space_group": "P4/mmm", "cell": {"a": 2.987, "c": 6.324}, "sites": [["Ti", "2g", 0, 0, 0.236], ["Co", "1c", 0.5, 0.5, 0], ["Rh", "1d", 0.5, 0.5, 0.5]]}}, "notes_on_the_results": {"notes": ["Another structure of this formula, one built by analogy with a form of Ti₂CoIr, in space group Fm-3m, lies 28 meV per atom above the crystal.", "Against the structure on which the magnetic orders were first compared, the lowest one's relaxation strains the crystal by up to 2.0%."]}, "run_times": {"relaxation_and_ground_state": ["The learned potential PET-OMat, first guess at the structure, which DFT may not use (4 atoms): 7 s on 4 vCPUs (AMD EPYC).", "r²SCAN single point, 12 runs: from 6 s (4 atoms, 192 k-points, spin-polarised) to 25 s (8 atoms, 400 k-points, spin-polarised, light settings) on 4 vCPUs (AMD EPYC), summing to 2.3 min.", "r²SCAN single point, 3 runs (spin-polarised): from 18 s (16 atoms, 250 k-points, light settings) to 20 s (8 atoms, 1,936 k-points) on 16 vCPUs (AMD EPYC), summing to 56 s.", "r²SCAN relaxation (4 atoms, 648 k-points, spin-polarised, 6 steps): 17 s on 4 vCPUs (AMD EPYC).", "r²SCAN relaxation, 2 runs (spin-polarised): 15 s (4 atoms, 3,872 k-points, 4 steps) and 16 s (8 atoms, 324 k-points, 5 steps) on 16 vCPUs.", "r²SCAN single point with band energies (8 atoms, 1,936 k-points, bands at 207 k-points, spin-polarised): 26 s on 16 vCPUs (AMD EPYC).", "Together these used 41 vCPU-minutes."]}}